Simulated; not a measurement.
{"formula": "LiTlNpCl6", "space_group": "P-31c", "property": "electric field gradients and quadrupole couplings", "method": {"name": "r²SCAN+U (U = 1 eV on Np)", "program": "dft", "known_error": "In our tests on 74 crystals, none a known magnet or with a U, 83 quadrupole couplings lay typically 10% from the measured ones, but small ones can be far off, and in four salts with nearly degenerate d orbitals Fe's Mössbauer splittings were mostly 1.6 to 3 times too large."}, "notes": ["The gradients are for atoms at rest. Vzz is the tensor's principal value of largest size. A coupling is the size of eQVzz/h, for the isotope's tabulated quadrupole moment Q (Stone, IAEA, INDC(NDS)-0833, 2021).", "Spin–orbit coupling is left out, which can move the gradients at and beside Tl and Np. In our tests it moved some heavy elements' by next to nothing, and Bi's in Bi₂Se₃ by over half.", "We haven't compared a gradient at Tl with measurement, so the known error doesn't cover it.", "The gradients are those of the magnetic state, whose order, uneven filling of the orbitals or slight distortion can give a site a gradient or an asymmetry that the structure's symmetry forbids. Where it makes a site's atoms differ, the largest is given. An NQR line leaves out the hyperfine field of that order, which would split it.", "The remaining notes are on the crystal's structure and ground state.", "The ground state's moments on neptunium are the spins alone, without the orbital moments that spin–orbit coupling brings. The real moments on neptunium, and their order, may be quite different, or they may vanish.", "With spin–orbit coupling a gap in r²SCAN+U is usually too narrow, so it needn't be nearer the real one than the gap without.", "r²SCAN+U can choose the wrong magnetic order, or give one to a crystal that really has none."], "caution": "The crystal's structure or ground state is in some doubt; see the notes after the results.", "structure": {"cell": {"a": 6.742, "c": 14.094}, "sites": [["Li", "2c", "1/3", "2/3", 0.25], ["Tl", "2b", 0, 0, 0], ["Np", "2d", "2/3", "1/3", 0.25], ["Cl", "12i", -0.0027, 0.3649, 0.6448]], "relaxed_in": "r²SCAN+U (U = 1 eV on Np)", "starting_structure": "a calculated one from the Alexandria database"}, "values": {"sites": {"Li": {"Vzz_1e21_V_per_m2": -0.009, "asymmetry": 0.0, "isotope": "7Li", "quadrupole_coupling_size_MHz": 0.0088, "highest_NQR_line_MHz": 0.0044}, "Tl": {"Vzz_1e21_V_per_m2": -4.01, "asymmetry": 0.0}, "Np": {"Vzz_1e21_V_per_m2": null}, "Cl": {"Vzz_1e21_V_per_m2": 4.68, "asymmetry": 0.78, "Vzz_axis": "towards a neighbouring Np", "isotope": "35Cl", "quadrupole_coupling_size_MHz": 9.24, "highest_NQR_line_MHz": 5.07}}}, "ground_state": {"method": "r²SCAN+U", "program": "dft", "energy_above_hull_meV_per_atom": 1, "magnetic_order": "ferromagnetic", "kind_of_order_is_decided_in_this_method": false}, "notes_on_the_results": {"notes": ["In 10²¹ V/m², Vzz comes out as +2.63 (asymmetry 0.00) at Np. That isn't given as a value, since the f shell may be partly filled, and this calculation can't be relied on for which of its orbitals are filled.", "By Löwdin's projections, Cl's p orbital along the axis of Vzz holds 1.72 electrons, and the two across it 1.85 each on average. These counts move charge from anions to cations, so they compare only between sites with like neighbours, and to about 0.03 electron. In our tests an imbalance of under 0.2 electron followed the gradient poorly.", "The remaining notes are on the crystal's structure and ground state.", "The magnetic order is undecided, since the lowest states are too close to rank with confidence.", "The gap depends on the order: in r²SCAN+U and on the same k-points, another state, with opposed spins and no net moment, has a gap that is 0.06 eV wider.", "The electrons with a U may settle in several states, and this is the lowest that a search found in this cell."]}, "run_times": {"this_property": ["r²SCAN+U single point with electric field gradients (18 atoms, 75 k-points, spin-polarised): 36 s on 16 vCPUs (Intel Xeon).", "r²SCAN+U single point (18 atoms, 75 k-points, spin-polarised): 47 s on 16 vCPUs (Intel Xeon).", "Together these used 22 vCPU-minutes."]}}